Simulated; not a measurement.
{"formula": "SrCoOsO6", "space_group": "P312", "property": "refractive index and optical absorption", "method": {"name": "r²SCAN+U by independent particles, moved to HSE06's gap, without excitons, local fields, phonons or spin–orbit coupling", "program": "dft", "known_error": "In our test on pyrite, in which so large a shift was set by d levels, this method put the edge of absorption over 1 eV too high."}, "notes": ["Spin–orbit coupling, which is left out, may change the gap and this spectrum.", "The onsets share the error of HSE06's gap. In our one test on a magnet of a 4d or 5d metal HSE06's gap was about 2 eV wider than the measured one, and in 44 magnetic insulators of 3d metals it missed by 0.7 eV on average.", "The remaining notes are on the crystal's structure and ground state.", "The magnetic orders were compared without spin–orbit coupling, which is strong on Os, and can change which is lowest.", "r²SCAN+U can choose the wrong magnetic order, or give one to a crystal that really has none."], "caution": "Some of these results are doubtful; see the notes after them.", "values": {"refractive_index_at_long_wavelengths": 2.5, "electronic_permittivity": 6.25, "refractive_index_at_589_nm": 2.94, "refractive_index_at_589_nm_by_polarisation": {"across c": 2.93, "along c": 2.94}, "birefringence_at_long_wavelengths": 0.309, "birefringence_at_589_nm": 0.088, "abbe_number": null, "onset_of_direct_absorption_at_1_per_μm_eV": 1.76, "onset_above_band_gap_eV": 0.09, "onset_of_direct_absorption_at_10_per_μm_eV": 2.22, "direct_absorption_at_589_nm_per_μm": 2.8, "efficiency_of_an_ideal_solar_cell_0.5_μm_thick_by_direct_absorption_percent": 23.0}, "structure": {"cell": {"a": 5.05, "c": 5.308}, "sites": [["Sr", "1a", 0, 0, 0], ["Co", "1d", "1/3", "2/3", 0.5], ["Os", "1f", "2/3", "1/3", 0.5], ["O", "6l", -0.0002, 0.3869, 0.6972]], "relaxed_in": "r²SCAN+U (U = 2.3 eV on Co)", "starting_structure": "a calculated one from the Alexandria database"}, "ground_state": {"method": "r²SCAN+U", "program": "dft", "energy_above_hull_meV_per_atom": 20, "magnetic_order": "antiferromagnetic"}, "notes_on_the_results": {"notes": ["The shift to HSE06's gap, of 1.07 eV, is probably set by d or f levels. It would then be false for the other transitions, and this spectrum far from the real one.", "Every transition is moved up by 1.07 eV, which makes the least direct gap 1.75 eV, as in HSE06. The band gap in HSE06 is 1.67 eV, and without phonons nothing is absorbed between the two.", "The transition across r²SCAN+U's least direct gap is forbidden or nearly so: its Kane energy 2|p|²/m is under 0.01 eV. No transition at that point up to 3.0 eV higher has a mean Kane energy of 1 eV.", "Some polarisation reaches 1 per μm at 1.75 eV, and at 1.89 eV all of them do, a spread of 0.14 eV. By axis, it is first reached at 1.76 eV across c and 1.83 eV along c.", "Up to 9 eV, the mean ε₂, smoothed by 0.1 eV, has peaks of 1.7 at 2.2 eV, 9.9 at 3.0 eV, 5.1 at 4.3 eV and 4.7 at 6.2 eV.", "Light of 589 nm lies above the direct gap, so the index there is the real part of a complex one, which we haven't tested and which can change fast with the wavelength. The mean index rises by 0.3803 from 656 to 486 nm, for an Abbe number of 5.1, which doesn't count, since the crystal absorbs at or near those wavelengths.", "Sunlight (AM1.5G) offers 23.4 mA/cm² above the band gap of 1.67 eV, of which a film 500 nm thick on a mirror, with no reflection at its front, absorbs 18.4 by direct transitions. With only the radiative loss of a perfect absorber with that gap, a film's efficiency would be 23.0%. That is as uncertain as the absorption near the edge.", "The shift exceeds the gap that it corrects, so the strength of the absorption near the edge is uncertain. Where that absorption is strong, the index is uncertain too, even at long wavelengths. In a magnet one shift for all transitions is crude, and those within an ion's own shell, which colour many such crystals, are missing. If p, d or f levels of Os form a band edge, spin–orbit coupling mixes them, which can brighten a weak or forbidden transition, though not one that parity forbids, and can shrink the spread between polarisations.", "The order of its spins splits polarisations that the given structure makes alike, so the spread of the onsets is unsure, and the birefringence may owe something to that order.", "HSE06 can hold up moments and open a false gap in a compound of a 4d or 5d metal that is really a metal, as many ruthenates and molybdates are.", "If this gap lies between the filled and the empty d levels of Co, HSE06 may overstate it, since in pyrite it sets such levels over 1 eV farther apart than GW does (Zhang and Jiang, 2021, Front. Chem. 9, 747972). The onsets would then be too high, and the index too low.", "The remaining notes are on the crystal's structure and ground state.", "The crystal has moments on Os, which has no U, and in our tests on such compounds the gap in r²SCAN+U was typically a third of HSE06's."]}, "run_times": {"this_property": ["HSE06 single point (18 atoms, 32 k-points, spin-polarised): 44 s on 16 vCPUs (AMD EPYC).", "r²SCAN+U single point with independent-particle optics (18 atoms, 256 k-points, 161 bands, k·p interpolation between the k-points, spin-polarised): 2.1 min on 16 vCPUs (AMD EPYC).", "r²SCAN+U single point with independent-particle optics (18 atoms, 256 k-points, 1 k-point for the optics, 54 empty bands, spin-polarised): 77 s on 16 vCPUs (AMD EPYC).", "Together these used 67 vCPU-minutes."]}}